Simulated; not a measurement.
{"formula": "ZrPtGe", "space_group": "Pnma", "property": "dilute substitutional solute", "of": {"solute": "S"}, "method": {"name": "r²SCAN supercell, relaxed in a fixed cell and corrected for its strain", "program": "dft", "known_error": "In pure non-magnetic metals, plain r²SCAN missed 22 measured heats of solution by 0.13 eV on average and up to 0.5, 32 changes of volume by 0.6 Å³ and up to 3.8, with transition metals' the worst, and 18 bindings with a vacancy by 0.07 eV and up to 0.2, and all three heats at saturation were 0.3 to 0.7 eV too high; no compound was checked."}, "notes": ["One atom of S took the place of one of Ge or Pt or Zr in a supercell of 48 atoms that repeats every 10.2 Å, and the atoms were relaxed in the fixed cell. Each of three unlike sites was calculated.", "The values leave out spin–orbit coupling.", "The remaining notes are on the crystal's structure and ground state.", "A real form can lie above another if it is made at high pressure or temperature. DFT can also misrank two forms, as r²SCAN puts rutile above anatase, and hcp Co above bcc."], "values": {"replaces": "Ge", "heat_of_solution_from_its_element_eV": -0.09, "chemical_potential_of_the_replaced_atom_for_that_heat_from_its_element_eV": -0.78, "heat_of_solution_at_saturation_eV": 2.1, "change_of_volume_Å3_per_solute_atom": -0.4}, "structure": {"cell": {"a": 6.694, "b": 3.987, "c": 7.699}, "sites": [["Zr", "4c", 0.0271, 0.25, 0.1831], ["Pt", "4c", 0.1443, 0.25, 0.5642], ["Ge", "4c", 0.2543, 0.25, 0.8791]], "relaxed_in": "r²SCAN", "starting_structure": "a measured one from the Crystallography Open Database"}, "ground_state": {"method": "r²SCAN", "program": "dft", "energy_above_hull_meV_per_atom": 58, "magnetic_order": "none"}, "notes_on_the_results": {"notes": ["Its heat of solution on Ge is −0.09 eV, counted from orthorhombic S₈ (space group Fddd), so dissolving it gives off heat. That is for the growth of the host that favours the solute most, with a chemical potential, counted from the element at 0 K, of −0.78 eV for Ge, in equilibrium with solid ZrPt from the Materials Project. The heat would be 0.37 eV on Pt and 1.51 eV on Zr, in the growth that favours each. So those differences needn't be site preferences. The S prefers the site of Ge to that of Pt by 0.81 eV where the host is grown poorest in Ge, the site of Pt to that of Ge by 0.19 eV where it is poorest in Pt, and the site of Ge to that of Pt by 0.50 eV where it is poorest in Zr. At saturation the heat on Ge is 2.10 eV, with chemical potentials, counted from the elements at 0 K, of −1.61 eV for S and −0.20 eV for Ge, in equilibrium with solid ZrPt₃ from the Materials Project and solid Zr₂S₃ (structure by analogy). That heat depends on how stable solid Zr₂S₃ really is, for which only a predicted structure was used. The higher the heat at saturation, the less dissolves.", "With the S on Ge, relaxing moves the nearest atoms: 4 Pt by 0.03 to 0.17 Å outwards; 5 Zr by between 0.15 Å inwards and 0.03 Å outwards. The S ends 0.31 Å off the site, and as nearest neighbours has 4 Pt at 2.41 to 3.05 Å and 5 Zr at 2.66 to 2.82 Å. By the cell's stress and the host's bulk modulus, each atom of S would shrink the crystal by 0.4 Å³, or 2% of a mean atom's volume. This state has no moments, and no run started with one on the solute.", "On Pt the S would change the volume by +6.3 Å³, ends 0.85 Å off the site, and has 1 Ge at 2.25 Å and 4 Zr at 2.64 to 2.69 Å. On Zr it would change the volume by +3.9 Å³, ends 1.09 Å off the site, and has 1 Pt at 2.39 Å, 3 Ge at 2.45 to 2.69 Å and 2 Zr at 2.63 Å.", "No site between the atoms was calculated. Each cell was relaxed again after the S had been pushed 0.3 Å off its place, so that no symmetry could hold it. That gained no more than 0.02 eV. A lower form may still have been missed. Zero-point motion and the entropy of vibrations are left out.", "The remaining notes are on the crystal's structure and ground state.", "The crystal lies 58 meV per atom above another structure of this formula, one built by analogy with a form of TiPtGe, in space group F-43m."]}, "run_times": {"this_property": ["Choice of a supercell: 3 s on 16 vCPUs (AMD EPYC).", "r²SCAN single point, 9 runs: from 16 s (12 atoms, 768 k-points) to 2.5 min (48 atoms, 192 k-points) on 16 vCPUs (AMD EPYC), summing to 11 min.", "r²SCAN relaxation in a fixed cell, 9 runs (48 atoms, 3×3×3 k-mesh): from 27 s (4 steps) to 78 s (10 steps) on 16 vCPUs (AMD EPYC), summing to 8.8 min.", "Together these used 5.4 vCPU-hours.", "Its runs, timed or not, include those on the perfect crystal, but not any shared ones behind its elements' energies and its competing phases."]}}